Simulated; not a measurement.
{"formula": "K2AgVS4", "space_group": "Fddd", "property": "an insulator's quasiparticle gap, as photoemission measures it", "method": {"name": "a repeat of G₀W₀, starting from the crystal as relaxed in r²SCAN+rVV10", "program": "VASP 6.6.1", "settings": {"start": "r²SCAN"}, "as_run": ["G₀W₀ was repeated only on a coarser k-mesh and with the smaller bases, with no estimate of the repeat's own error. The corrections for finer meshes and for the largest basis are our DFT code's in both results, and are unchecked."], "by_quantity": ["band gap, least direct gap: G₀W₀ from r²SCAN"], "the_first_calculation_in_general": "One step of many-body perturbation theory corrects a starting functional's band edges for screened exchange and correlation. Excitons, phonons and spin–orbit coupling, which usually lower absorption edges, are left out. Started from r²SCAN it averaged 0.1 eV above 24 simple solids' measured gaps, and started from HSE06 0.3, scattering by 0.2. From r²SCAN, shallow filled d levels left gaps too narrow, by 1.4 eV in CuCl and 0.5 in ZnO, probably partly because our basis is incomplete. Our DFT code calculates the quasiparticle levels. Our own scripts extrapolate them in plane waves and k-points, interpolate the corrections onto the crystal's denser bands, and for heavy atoms may estimate spin–orbit coupling from its effect in r²SCAN."}, "caution": "Some of these results are doubtful; see the notes after them.", "values": {"band_gap_by_G₀W₀_from_r²SCAN_in_eV": 2.64, "least_direct_gap_by_G₀W₀_from_r²SCAN_in_eV": 2.68, "excess_of_the_least_direct_gap_over_the_band_gap_by_G₀W₀_from_r²SCAN_in_eV": 0.03}, "structure": {"origin_choice": 2, "cell": {"a": 5.765, "b": 12.811, "c": 21.943}, "sites": [["K", "16g", 0.125, 0.125, 0.443], ["Ag", "8a", 0.125, 0.125, 0.125], ["V", "8b", 0.125, 0.125, 0.625], ["S", "32h", 0.0787, 0.2733, 0.9332]], "relaxed_in": "r²SCAN+rVV10", "starting_structure": "a measured one from the Crystallography Open Database"}, "notes_on_the_results": {"notes": ["VASP repeated G₀W₀ from r²SCAN on the ground state's structure, with its own PAW files, on 3 k-points. A band edge lies off that mesh, so the two codes are taken to differ there as they do on it. VASP also repeated the runs that extrapolate the basis, up to a cutoff of 165 eV in the screening, on a coarse mesh. The corrections for finer meshes and higher cutoffs are our DFT code's.", "Band gap by G₀W₀: 2.64 eV with VASP's runs in place of those of our DFT code, against 2.68 from our DFT code alone. The least direct gap is 2.68 eV, against 2.73.", "G₀W₀ was repeated only on a coarser k-mesh and with the smaller bases, with no estimate of the repeat's own error. The corrections for finer meshes and for the largest basis are our DFT code's in both results, and are unchecked."]}, "run_times": {"this_calculation": ["VASP, G₀W₀@r²SCAN quasiparticle energies with their ground state, 2 runs (16 atoms, 3 k-points): 9.7 min (1,056 bands, 105 eV screening cutoff) and 19 min (992 bands, 100 eV screening cutoff) on 16 vCPUs (Intel Xeon).", "VASP, G₀W₀@r²SCAN quasiparticle energies with their ground state (16 atoms, 3 k-points, 2,040 bands, 165 eV screening cutoff): 16 min on 60 vCPUs (Intel Xeon).", "Together these used 24 vCPU-hours."]}}